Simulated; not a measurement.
{"formula": "Y6PtAu5", "space_group": "Immm", "property": "orbital make-up of the electronic states", "method": {"name": "r²SCAN, with Löwdin's projections of the states", "program": "our DFT code", "known_error": "In our tests on 61 crystals, our DFT code and VASP agreed within 0.05 eV on a centre and 1 point on a share nine times in ten, but another choice of orbitals often changes a share by 10 to 60% of itself, and typically moves a centre by 0.1 eV, or by 0.3 for an early metal's d and 0.7 for a metal's p."}, "notes": ["Our DFT code projects the states on free atoms' orbitals, made orthogonal by Löwdin's method, and our own script averages over energy, so counts and shares are approximate.", "A shell's centre is the mean energy of the middle 80% of its filled states, over all its element's atoms, and its marks are the means around their 10% and 90% points. Its count includes its share of the bonds, so a formally empty shell has one too.", "Energies are from the Fermi level, and states are counted down to −12 eV, or −17 for Y 4d. A shell may have gaps between its marks, so its centre is a mean and needn't be a level. Weight in a distant band can pull a mark far out, and the centre too.", "Densities of states are of both spins, and are converged to about 5%, except beside narrow peaks and in dips. Those at the Fermi level are averaged over about 0.1 eV, so beside a steep edge they take in its tail.", "The rest of the states lies in shells that aren't named, such as most elements' outer s, or in no orbital, as between the atoms. Most metals' empty p shells aren't projected on, so their neighbours' counts and shares take in part of that weight.", "The d shell of Y is wide enough to take in part of the neighbours' states, so its weight in the filled states and at the Fermi level can be too high.", "These states are calculated without spin–orbit coupling, which would split Au 5d and Pt 5d."], "values": {"filled_shells": {"Y 4d": {"electrons_per_atom": 2.1, "centre_eV": -2.67, "lower_mark_eV": -5.6, "upper_mark_eV": -0.3}, "Pt 5d": {"electrons_per_atom": 9.0, "centre_eV": -3.37, "lower_mark_eV": -4.2, "upper_mark_eV": -2.5}, "Au 5d": {"electrons_per_atom": 9.6, "centre_eV": -5.06, "lower_mark_eV": -5.7, "upper_mark_eV": -4.1}}, "states_at_the_fermi_level_per_eV_per_atom": 0.55, "mean_states_per_eV_per_atom_in_ranges_from_the_fermi_level": {"−1.5 to 0 eV": 0.53, "−0.3 to 0 eV": 0.6, "0 to 0.3 eV": 0.51, "0 to 1.5 eV": 0.8}, "shares_at_the_fermi_level_percent": {"Y 4d": 59, "Au 5d": 6, "Pt 5d": 3, "the rest": 32}, "states_at_the_fermi_level_per_eV_per_atom_of_its_element": {"Y 4d": 0.65, "Pt 5d": 0.19, "Au 5d": 0.086}}, "structure": {"cell": {"a": 5.042, "b": 7.153, "c": 15.112}, "sites": [["Y", "4g", 0, 0.2432, 0], ["Y", "8l", 0, 0.2537, 0.3363], ["Pt", "2b", 0, 0.5, 0.5], ["Au", "2c", 0.5, 0.5, 0], ["Au", "4i", 0, 0, 0.1727], ["Au", "4j", 0.5, 0, 0.3347]], "relaxed_in": "r²SCAN", "starting_structure": "a calculated one from the Alexandria database"}, "ground_state": {"method": "r²SCAN", "program": "our DFT code", "energy_above_hull_meV_per_atom": 49, "magnetic_order": "none"}, "notes_on_the_results": {"notes": ["Within 1.5 eV of the Fermi level the density of states, per eV and atom and averaged over about 0.1 eV, is highest (1.31) at +0.95 eV. It stays above half of that from +0.43 to +1.28 eV. Within 1.5 eV of the Fermi level it is lowest (0.27) at the lower end of that range."]}, "run_times": {"this_property": ["Our DFT code, r²SCAN single point with density of states (12 atoms, 8×8×8 k-mesh, 14×14×14 k-mesh for the density of states): 69 s on 16 vCPUs (AMD EPYC)."]}}